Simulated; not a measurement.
{"material": "AlN, as a (0001) film at -1% biaxial strain", "series": ["AlN, in a cell of 48 formula units, as a film: the strain changes", "Wurtzites, in a cell of 48 formula units, as a film at -1% strain: the host changes"], "method": "Plane-wave PAW DFT in our DFT code, with static nuclei, in a neutral periodic cell of 48 formula units, Al48N48. Structures were searched with the learned potential PET-MAD, which also proposed the steps, and relaxed on r²SCAN+rVV10's forces at the k-point (¼, ¼, ¼). Values in r²SCAN, PBEsol and LDA are each relaxed again in that functional, on its own lattice, and HSE06's are single points on the r²SCAN+rVV10 structures. Energies, gaps and charges are taken on four k-points that include Γ, after a search for lower electronic states, which also tries spin in the main method, and in the others if the gap is narrow. A gap is between the last filled and the first empty level there, a defect's included. The smooth cutoff is centred at 570 eV, or 510 eV in HSE06. The film is a bulk cell with no surfaces, whose plane is held at this strain from the same composition's stress-free wurtzite phase (positive is tensile). Its height is free. The RPA (with screening to 400 eV) is a single point on r²SCAN's orbitals, with the r²SCAN+rVV10 structures folded back to their small cells (8×8×5 k-points for 4 atoms). Coordinations are Hoppe's effective ones, with their weighted bond lengths. Uniform reversal is a climbing elastic band on which the columns of atoms along c are held in step. The atoms are otherwise free. A barrier is its top over the starting state. That top wasn't tested for a second unstable direction, so a lower way may lie beside it. The polarisation is half the charge that a reversal moves along c, by Berry phases. Those phases, and the images' and the reversed state's energies, are at (¼, ¼, ¼). The steepest slope is the field along c at which the band's own path would run downhill throughout. Nothing is relaxed in a field, so it only estimates the intrinsic coercive field. Real films switch by nuclei and moving walls, at lower fields. The free path holds no atoms, and its barrier depends on the cell's size. It was searched with PET-MAD, on which its way between the saddles rests. The other methods have only the saddle that is highest in the main one.", "known_errors": ["The checks against measurements give mean differences, for r²SCAN+rVV10 unless another method is named. Our marks were set beforehand. A value's is in brackets, and changes between compositions or stresses have to be within 50% of their size, with 80% going the right way.", "The polarisation, against the remanent one of AlScN, AlBN, AlYN, AlGdN, GaScN and ZnMgO films: 7% off on 15 values (mark 10%); the changes are 37% off; 6 of 6 go the right way. This met our marks.", "The steepest slope of a uniform reversal's energy against its polarisation, in stress-free cells, against alloy films' coercive fields: 4.0 times as large on 9 values (mark 50%). This missed our marks. In clamped AlScN it's 6 times. Films switch by nuclei and moving walls.", "That slope's relative changes, against those of coercive fields: the changes are 39% off; 12 of 14 go the right way. This met our marks.", "Barriers have no measured values. Other dopants weren't checked, nor the effects of vacancies.", "VASP's r²SCAN+rVV10 differs by 1% on 6 barriers (of 228 meV per formula unit on average).", "In undoped crystals, on 24 barriers (of 409 meV per formula unit on average), the differences from the RPA are 3% for r²SCAN+rVV10, 4% for r²SCAN, 8% for PBEsol, 4% for LDA and 2% for HSE06.", "The free path is searched twice, the second time harder, and the lower sound one is kept. ", "Our DFT code warns that the Berry phases' mesh is coarse, but 2×2×4 k-points changed 7 polarisations by 0.2% at most.", "Another quasi-random arrangement of the dopants changed 12 uniform barriers by 4% on average, and 19 meV per formula unit at most."], "starting_state": {"r²SCAN+rVV10": {"a_A": 3.073, "c_A": 4.999, "c_over_a": 1.627, "mean_u": 0.379, "least_and_most_buckling_of_a_column_A": [0.61, 0.61], "volume_per_cation_site_A3": 20.44, "by_element": {"Al": {"coordination": 4.0, "bond_A": 1.879, "bader_charge_e": 2.5}, "N": {"coordination": 4.0, "bond_A": 1.879, "bader_charge_e": -2.5}}, "mean_stress_in_the_plane_GPa": -5.1}, "gap_eV": {"r²SCAN+rVV10": 5.11, "HSE06": 5.85}}, "uniform_reversal": {"by the layered hexagonal structure": {"motion": "Each buckled layer flattens, and buckles the other way.", "barrier_meV_per_formula_unit": {"r²SCAN+rVV10": 519.0, "r²SCAN": 522.8, "PBEsol": 478.8, "LDA": 490.9, "HSE06": 514.1, "RPA@r²SCAN": 517.4}, "polarisation_uC_per_cm2": {"r²SCAN+rVV10": 139.8, "r²SCAN": 139.5, "PBEsol": 138.8, "LDA": 141.1}, "steepest_slope_as_a_field_there_and_back_MV_per_cm": {"r²SCAN+rVV10": [44.6, 45.0], "r²SCAN": [44.2, 43.9], "PBEsol": [41.0, 41.3], "LDA": [43.1, 43.4]}, "reversed_state's_energy_meV_per_formula_unit": {"r²SCAN+rVV10": 0.0, "r²SCAN": 0.0, "PBEsol": 0.0, "LDA": 0.0}, "r²SCAN+rVV10": {"anions'_mean_travel_against_the_cations_A": 1.21, "effective_charge_of_an_anion_over_that_travel_e": -2.95, "images": {"charge_switched_uC_per_cm2": [0.0, 8.8, 22.7, 43.3, 69.2, 100.7, 139.7, 178.9, 210.4, 236.2, 256.8, 270.5, 279.5], "energy_meV_per_formula_unit": [0.0, 29.3, 106.3, 219.6, 347.5, 464.0, 519.3, 463.8, 347.2, 220.0, 106.4, 29.4, 0.0], "largest_force_left_eV_per_A": 0.08}}, "top": {"r²SCAN+rVV10": {"a_A": 3.073, "c_A": 4.443, "c_over_a": 1.446, "mean_u": 0.5, "least_and_most_buckling_of_a_column_A": [0.0, 0.0], "volume_per_cation_site_A3": 18.16, "by_element": {"Al": {"coordination": 3.3, "bond_A": 1.794, "bader_charge_e": 2.53}, "N": {"coordination": 3.3, "bond_A": 1.794, "bader_charge_e": -2.53}}, "mean_stress_in_the_plane_GPa": -43.9}, "gap_eV": {"r²SCAN+rVV10": 4.38, "HSE06": 5.08}}}}, "lowest_free_path_found": {"search": "PET-MAD relaxed 10 paths, towards 1 reversed state. The one that was kept, by its r²SCAN+rVV10 top, began as the route by the layered hexagonal structure, taken by single columns. It has 22 high summits in PET-MAD, of which r²SCAN+rVV10 refined 1.", "barrier_meV_per_formula_unit": {"r²SCAN+rVV10": 101.4, "r²SCAN": 97.4, "PBEsol": 99.2, "LDA": 103.2, "HSE06": 98.3}, "r²SCAN+rVV10": {"barrier_eV_per_cell": 4.87, "barrier_over_the_lowest_uniform_one": 0.2, "columns_at_the_top": {"under a fifth of the way": 18, "on their way": 1, "over four fifths of the way": 5}}, "top": {"r²SCAN+rVV10": {"a_A": 3.073, "c_A": 5.084, "c_over_a": 1.655, "mean_u": 0.4333, "least_and_most_buckling_of_a_column_A": [-0.64, 0.65], "volume_per_cation_site_A3": 20.79, "by_element": {"Al": {"coordination": 3.9, "bond_A": 1.87, "bader_charge_e": 2.5}, "N": {"coordination": 3.9, "bond_A": 1.87, "bader_charge_e": -2.5}}, "mean_stress_in_the_plane_GPa": -6.9}, "gap_eV": {"r²SCAN+rVV10": 4.59, "HSE06": 5.31}}}, "changes": {"from": "AlN, as a (0001) film at 0% biaxial strain", "the barrier to uniform reversal by the layered hexagonal structure, in meV per formula unit": {"r²SCAN+rVV10": 84.1, "r²SCAN": 82.5, "PBEsol": 81.8, "LDA": 85.6, "HSE06": 83.0, "RPA@r²SCAN": 81.6, "methods_agree_on_the_sign": "yes"}, "the barrier on the lowest free path found, in meV per formula unit": {"r²SCAN+rVV10": 5.5, "r²SCAN": 5.2, "PBEsol": 5.6, "LDA": 5.9, "HSE06": 5.3, "methods_agree_on_the_sign": "yes"}, "the polarisation that reverses by the layered hexagonal structure, in μC/cm²": {"r²SCAN+rVV10": 4.9, "r²SCAN": 4.8, "PBEsol": 5.0, "LDA": 5.1, "methods_agree_on_the_sign": "yes"}}, "r²SCAN+rVV10_structure_at_the_top_by_the_layered_hexagonal_structure": {"cell_A": [[9.218, 0.0, 0.0], [0.0, 10.644, 0.0], [0.0, 0.0, 8.885]], "fractional_positions": {"Al": "0.0000 0.0000 0.9697; 0.1667 0.2500 0.9697; 0.0000 0.1667 0.2197; 0.1667 0.4167 0.2197; 0.0000 0.0000 0.4697; 0.1667 0.2500 0.4697; 0.0000 0.1667 0.7197; 0.1667 0.4167 0.7197; 0.0000 0.5000 0.9697; 0.1667 0.7500 0.9697; 0.0000 0.6667 0.2197; 0.1667 0.9167 0.2197; 0.0000 0.5000 0.4697; 0.1667 0.7500 0.4697; 0.0000 0.6667 0.7197; 0.1667 0.9167 0.7197; 0.3333 0.0000 0.9697; 0.5000 0.2500 0.9697; 0.3333 0.1667 0.2197; 0.5000 0.4167 0.2197; 0.3333 0.0000 0.4697; 0.5000 0.2500 0.4697; 0.3333 0.1667 0.7197; 0.5000 0.4167 0.7197; 0.3333 0.5000 0.9697; 0.5000 0.7500 0.9697; 0.3333 0.6667 0.2197; 0.5000 0.9167 0.2197; 0.3333 0.5000 0.4697; 0.5000 0.7500 0.4697; 0.3333 0.6667 0.7197; 0.5000 0.9167 0.7197; 0.6667 0.0000 0.9697; 0.8333 0.2500 0.9697; 0.6667 0.1667 0.2197; 0.8333 0.4167 0.2197; 0.6667 0.0000 0.4697; 0.8333 0.2500 0.4697; 0.6667 0.1667 0.7197; 0.8333 0.4167 0.7197; 0.6667 0.5000 0.9697; 0.8333 0.7500 0.9697; 0.6667 0.6667 0.2197; 0.8333 0.9167 0.2197; 0.6667 0.5000 0.4697; 0.8333 0.7500 0.4697; 0.6667 0.6667 0.7197; 0.8333 0.9167 0.7197", "N": "0.0000 0.0000 0.2197; 0.1667 0.2500 0.2197; 0.0000 0.1667 0.4697; 0.1667 0.4167 0.4697; 0.0000 0.0000 0.7197; 0.1667 0.2500 0.7197; 0.0000 0.1667 0.9697; 0.1667 0.4167 0.9697; 0.0000 0.5000 0.2197; 0.1667 0.7500 0.2197; 0.0000 0.6667 0.4697; 0.1667 0.9167 0.4697; 0.0000 0.5000 0.7197; 0.1667 0.7500 0.7197; 0.0000 0.6667 0.9697; 0.1667 0.9167 0.9697; 0.3333 0.0000 0.2197; 0.5000 0.2500 0.2197; 0.3333 0.1667 0.4697; 0.5000 0.4167 0.4697; 0.3333 0.0000 0.7197; 0.5000 0.2500 0.7197; 0.3333 0.1667 0.9697; 0.5000 0.4167 0.9697; 0.3333 0.5000 0.2197; 0.5000 0.7500 0.2197; 0.3333 0.6667 0.4697; 0.5000 0.9167 0.4697; 0.3333 0.5000 0.7197; 0.5000 0.7500 0.7197; 0.3333 0.6667 0.9697; 0.5000 0.9167 0.9697; 0.6667 0.0000 0.2197; 0.8333 0.2500 0.2197; 0.6667 0.1667 0.4697; 0.8333 0.4167 0.4697; 0.6667 0.0000 0.7197; 0.8333 0.2500 0.7197; 0.6667 0.1667 0.9697; 0.8333 0.4167 0.9697; 0.6667 0.5000 0.2197; 0.8333 0.7500 0.2197; 0.6667 0.6667 0.4697; 0.8333 0.9167 0.4697; 0.6667 0.5000 0.7197; 0.8333 0.7500 0.7197; 0.6667 0.6667 0.9697; 0.8333 0.9167 0.9697"}}, "run_times": ["one route's r²SCAN+rVV10 relaxations and elastic bands in our DFT code, with starts and steps from PET-MAD (96 atoms): 510 s on 4 vCPUs (AMD EPYC).", "a search for paths with PET-MAD, and its r²SCAN+rVV10 saddles in our DFT code (96 atoms): 2,695 s on 8 vCPUs (AMD EPYC).", "a search for paths with PET-MAD, and its r²SCAN+rVV10 saddles in our DFT code (96 atoms): 4,102 s on 16 vCPUs (Intel Xeon).", "r²SCAN+rVV10 single points in our DFT code, with a search for lower electronic states and Bader charges (96 atoms): 138 s on 8 vCPUs (AMD EPYC).", "the phases, bands and saddle relaxed again in r²SCAN, in our DFT code, with steps from PET-MAD (96 atoms): 394 s on 4 vCPUs (AMD EPYC).", "r²SCAN single points in our DFT code, with a search for lower electronic states (96 atoms): 32 s on 8 vCPUs (AMD EPYC).", "the phases, bands and saddle relaxed again in PBEsol, in our DFT code, with steps from PET-MAD (96 atoms): 242 s on 4 vCPUs (AMD EPYC).", "PBEsol single points in our DFT code, with a search for lower electronic states (96 atoms): 24 s on 8 vCPUs (AMD EPYC).", "the phases, bands and saddle relaxed again in LDA, in our DFT code, with steps from PET-MAD (96 atoms): 271 s on 4 vCPUs (AMD EPYC).", "LDA single points in our DFT code, with a search for lower electronic states (96 atoms): 21 s on 8 vCPUs (AMD EPYC).", "HSE06 single points in our DFT code, with a search for lower electronic states (96 atoms): 25 s on one H200.", "single point with r²SCAN, then the RPA, in our DFT code (4 atoms): 12 s on one H100.", "single point with r²SCAN, then the RPA, in our DFT code, 2 runs (4 atoms): 11 to 14 s each on one H200.", "r²SCAN+rVV10 single points in our DFT code, with a search for lower electronic states and Berry phases (96 atoms): 91 s on 8 vCPUs (AMD EPYC).", "r²SCAN single points in our DFT code, with a search for lower electronic states and Berry phases (96 atoms): 76 s on 8 vCPUs (AMD EPYC).", "PBEsol single points in our DFT code, with a search for lower electronic states and Berry phases (96 atoms): 61 s on 8 vCPUs (AMD EPYC).", "LDA single points in our DFT code, with a search for lower electronic states and Berry phases (96 atoms): 44 s on 8 vCPUs (AMD EPYC)."]}